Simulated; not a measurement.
{"formula": "Na2BeSiO4", "space_group": "P2_1/c", "property": "point defect", "of": {"defect": "O vacancy", "site": ["O", "4e", 0.0605, 0.2354, 0.3756]}, "method": {"name": "HSE06 supercell at one k-point, with the atoms held where r²SCAN left them after a search in PBEsol, and corrected for its size", "program": "VASP 6.6.1, with our DFT code for the band gap and the permittivities, and pydefect 0.10.1 for the correction", "known_error": "Seven anion vacancies' levels were 0.5 eV from measured ones on average."}, "notes": ["Only the nearest neighbours are listed, so longer bonds may be left out.", "The remaining notes are on the crystal's structure and ground state.", "The gap in r²SCAN is typically 20 to 30% too narrow, by our tests."], "caution": "Some of these results are doubtful; see the notes after them.", "structure": {"cell": {"a": 7.023, "b": 4.938, "c": 9.896, "beta": 90.03}, "sites": [["Na", "4e", 0.0015, 0.2097, 0.1102], ["Na", "4e", 0.2642, 0.6837, 0.1397], ["Be", "4e", 0.499, 0.6582, 0.412], ["Si", "4e", 0.278, 0.156, 0.3419], ["O", "4e", 0.0605, 0.2354, 0.3756], ["O", "4e", 0.3143, 0.6635, 0.8787], ["O", "4e", 0.3174, 0.207, 0.1807], ["O", "4e", 0.4385, 0.168, 0.9254]], "relaxed_in": "r²SCAN", "starting_structure": "a calculated one from the Materials Project"}, "values": {"host_band_gap_eV": 6.53, "stable_charges": [2, 1, 0], "further_charges_may_be_stable": true, "transition_levels": [{"charges": "+2/+1", "above_valence_band_eV": 2.94, "below_conduction_band_eV": 3.59}, {"charges": "+1/0", "above_valence_band_eV": 3.01, "below_conduction_band_eV": 3.52}]}, "ground_state": {"method": "r²SCAN", "program": "our DFT code", "energy_above_hull_meV_per_atom": 0, "magnetic_order": "none"}, "notes_on_the_results": {"notes": ["Charges from +2 to 0 were calculated, in a supercell of 128 atoms whose images lie 12.1 Å apart. There, at one mean-value k-point, away from Γ, VASP relaxed eight defect structures with PBEsol, and then, with r²SCAN, the best at each charge that the defect held. A relaxation stops, often at its first step in the second functional, once it is predicted to gain under 4 meV more in the first or 8 meV in the second, and that gain is counted. One that runs out of steps may have up to 50 meV left. The size correction (after Kumagai and Oba) uses a static permittivity of 4.8 to 7.7 by axis. Of three sites it is on the one that is lowest at a charge of +2, by 0.87 and 0.87 eV in PBEsol. Its other charges were started only there, and on another site its levels may differ. Of the four sites that O has, only three were calculated.", "VASP then ran HSE06 on three of the defect's structures and on the perfect cell, with the atoms held. Those are the states that were stable in r²SCAN or might become so, and the hybrid hasn't tested any other charge. The valence-band top is the perfect cell's highest level, moved by r²SCAN's step from its k-point to the true top, and the gap of 6.5 eV is HSE06's by our DFT code.", "As the Fermi level rises through the gap, the defect's charge goes from +2 to +1, then 0. (+2/+1) lies 2.94 eV above the valence-band top and 3.59 eV below the conduction-band bottom. (+1/0) lies 3.01 eV above the valence-band top and 3.52 eV below the conduction-band bottom. No negative state was found to be stable in the gap.", "Counting from the valence-band top, the study from r²SCAN's energies, in the same gap, has (+2/+1) at 2.77 eV; (+1/0) at 3.07 eV.", "At a charge of +2, one Si atom nearby moves 1.0 Å away from the site, and then has 4 O at 1.60 to 1.80 Å. At a charge of +1, with one unpaired electron and 42% of the atoms' spin on one Si, its nearest Si (at first 1.61 Å away) moves about 0.1 Å outwards. At a charge of 0, its nearest Si (at first 1.61 Å away) moves about 0.15 Å inwards.", "No run was made at a negative charge, since the search stops where PBEsol shows no level of the defect's own for more electrons, so such a state isn't ruled out.", "The charge +1 is stable by only 0.03 eV, which is within this method's error, so it may not be stable at all. HSE06 often makes so wide a gap too narrow, by a few tenths of an eV or, in the widest, by over 2 eV, so levels may lie further from one edge or both than is given, and one just inside the true gap may be missed."]}, "run_times": {"this_property": ["Our DFT code, r²SCAN single point (32 atoms, 32 k-points): 15 s on 4 vCPUs (Intel Xeon 6975P-C).", "Our DFT code, HSE06 single point with band energies (32 atoms, 18 k-points, bands at 1 k-point): 2.2 min on 16 vCPUs (Intel Xeon).", "Our DFT code, r²SCAN single point with band energies (32 atoms, 72 k-points, bands at 4 k-points): 41 s on 4 vCPUs (Intel Xeon Platinum 8488C).", "Our DFT code, r²SCAN DFPT Γ-point phonons, permittivity and Born charges with their ground state (32 atoms, 32 k-points, further k-points of its own for the field's response): 40 s on 16 vCPUs (AMD EPYC).", "pydefect, finite-size charge corrections, 10 runs: 2 to 3 s each on 4 vCPUs, summing to 22 s.", "Its runs, timed or not, include those on the perfect crystal, and the semilocal search for the defect's structures."]}}